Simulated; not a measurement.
{"formula": "Sr3Pt4Si2", "space_group": "C2/m", "property": "surface energy and work function", "of": {"face": "(1 0 0)", "terminations": ["Sr, with PtSi at 0.63 Å beneath it as cut", "Sr, with Sr at 1.17 Å and PtSi at 1.80 Å beneath it as cut"]}, "method": {"name": "r²SCAN on a slab", "program": "dft", "known_error": "In our r²SCAN tests, work functions were 0.2 eV too low on average and up to 0.7 (37 faces of 16 crystals), and five elements' mean surface energies within 21% of measurement; compounds' are untested."}, "notes": ["The surface stress is rough: in our test on one face of a metal, it went from 0.8 to 1.9 N/m with the mesh and the thickness.", "The cut breaks 21.1 Sr–Pt (3.19 to 3.61 Å), 10.5 Sr–Si (3.25 to 3.44 Å) and 2.6 Sr–Sr (3.44 Å) bonds per nm², for the two new faces together.", "The slab's two sides differ, so its energy and stress are their means, and any pair of numbers is in the order of the terminations.", "The slab is bare and stoichiometric. A learned potential (PET-OMat) chose its cut and starting positions, from which r²SCAN relaxed it, with its middle held. A reconstruction may have been missed, and no other thickness was tried.", "The values leave out spin–orbit coupling."], "caution": "Some of these results are doubtful; see the notes after them.", "values": {"mean_surface_energy_J_per_m2": 0.77, "work_function_eV": [2.85, 2.44], "mean_tensile_surface_stress_averaged_over_directions_N_per_m": 0.3, "outer_atoms_move_out_from_slab_middle_A": [{"Sr": -0.04}, {"Sr": -0.22}]}, "structure": {"cell": {"a": 11.59, "b": 4.211, "c": 9.014, "beta": 112.09}, "sites": [["Sr", "2a", 0, 0, 0], ["Sr", "4i", 0.3911, 0, 0.3073], ["Pt", "4i", 0.1639, 0, 0.4233], ["Pt", "4i", 0.2782, 0, 0.924], ["Si", "4i", 0.3291, 0, 0.6949]], "relaxed_in": "r²SCAN", "starting_structure": "a calculated one from the Alexandria database", "slab": {"atoms": 27, "thickness_A": 16.1, "surface_cell": {"a": 4.21, "b": 9.01, "gamma": 90.0}}}, "ground_state": {"method": "r²SCAN", "program": "dft", "energy_above_hull_meV_per_atom": 47, "magnetic_order": "none"}, "notes_on_the_results": {"notes": ["The final run, on a finer mesh than the relaxation's, leaves forces of up to 0.09 eV/Å, so the moves are rough.", "Another cut of this face gives 0.77 J/m²."]}, "run_times": {"this_property": ["The learned potential PET-OMat, first guess at the structure, which DFT may not use (9 atoms): 9 s on 4 vCPUs (AMD EPYC).", "The learned potential PET-OMat, screening and relaxations of candidate slabs, 3 runs (at most 112 atoms): from 32 s (1 face) to 4.3 min (15 faces) on 16 vCPUs (AMD EPYC), summing to 5.4 min.", "r²SCAN relaxation in a fixed cell, 4 runs (cell with vacuum): from 67 s (18 atoms, 81 k-points, 5 steps) to 4.1 min (54 atoms, 20 k-points, 5 steps) on 16 vCPUs (Intel Xeon), summing to 8.1 min.", "r²SCAN single point, 8 runs: from 10 s (9 atoms, 1,014 k-points) to 2.1 min (54 atoms, 42 k-points, cell with vacuum) on 16 vCPUs, summing to 7.9 min.", "Together these used 5.7 vCPU-hours.", "These runs were for 4 cuts of its faces together."]}}